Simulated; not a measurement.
{"material": "amorphous Hf₇₈Sc₂₂ oxide", "nominal_atomic_percent": {"Hf": 26.99, "O": 65.4, "Sc": 7.61}, "how_its_cells_were_made": "The learned potential PET-MAD-S 1.6 cooled 6 melts of about 103 atoms (starting temperature 4200 to 4500 K) at 91 to 300 K/ps, with its pressure corrected to DFT's, to 45% of their starting temperature, and then to 300 K in a few ps. VASP, in r²SCAN+rVV10 without spin, then relaxed each glass's atoms and volume at 0 K. Springs kept the hot anions from pairing. So fast a quench leaves more disorder than a real glass has, and the composition may really crystallise or unmix.", "cells": 6, "density": {"method": "The volume that VASP's r²SCAN+rVV10 gave after the learned potential's quench.", "known_error": "It was 4% from the measured density (root mean square) in 45 oxide glasses and dense films.", "g_per_cm3": 8.35}, "thermal_conductivity": {"method": "Calculated by the harmonic theory of Allen and Feldman, in r²SCAN+rVV10 without spin, by our plane-wave PAW DFT code. That relaxed each cell's atoms again at its volume, to 0.003 eV/Å, and found its force constants by perturbation theory, at 500 eV and Γ. They were interpolated to 4×4×4 wavevectors, with the long-ranged forces of the Born charges. A mode's diffusivity sums its couplings to the others by the heat flux, and we gave that sum's delta function a Gaussian's standard deviation of 1.1 to 1.2 meV, which is four spacings of the lower half of the modes. The modes have Bose–Einstein statistics, and the structure is frozen at every temperature. Anharmonicity, the long free paths of sound waves, any electrons' heat and a film's interfaces are left out.", "known_error": "It usually reads low, and it failed its check on films. For about 55 bulk oxide glasses at room temperature, it gave a median 0.8 of the measured value, and 0.65 to 1.1 for eight in ten. About a quarter of those were measured as diffusivities, which we multiplied by our own heat capacities. For 19 oxide and nitride films the median was 0.8 too, but that range was 0.5 to 1.6, and it predicted the changes between one laboratory's films no better than assuming none. In–Zn and In–Ga–Zn oxides read 0.45 to 0.75, and no oxide of Hf or Zr could be checked. Other temperatures are nearly unchecked, and the cold values can be much lower still, as Si₃N₄'s was at 100 K.", "numerical_tests": "In tests on three to fourteen oxide cells each, other k-points, a higher cutoff or HSE06 moved the value at 300 K by under 2%. Twice the atoms moved Al₂O₃'s by 2%, and SiO₂'s by −1 ± 8%. VASP's force constants, with our own sum, agreed within 3% in two cells.", "cautions": ["Some of these results are doubtful; see the notes after them."], "at_300_k_w_per_m_k": 0.849, "its_standard_error_over_the_cells": 0.01, "by_cell_at_300_k_w_per_m_k": {"1": 0.849, "2": 0.876, "3": 0.879, "4": 0.849, "5": 0.809, "6": 0.83}, "thermal_diffusivity_at_300_k_mm2_per_s": 0.333, "by_temperature_w_per_m_k": {"100 K": 0.401, "150 K": 0.566, "200 K": 0.692, "250 K": 0.783, "300 K": 0.849, "400 K": 0.93, "500 K": 0.975, "600 K": 1.0}, "notes_on_the_results": {"cautions": ["In cell 2, the Bragg reflections are near or over our limit for a glass, so there may be some crystalline order.", "In cell 1, some interpolated modes away from Γ are imaginary, and are left out."]}}, "minimum_thermal_conductivity": {"method": "Cahill and Pohl's formula, for comparison, with the speeds of sound from Voigt's averages of VASP's r²SCAN+rVV10 elastic constants. For those a learned potential proposed how the ions follow a strain.", "known_error": "For about 75 oxides and nitrides, the value at 300 K was a median 1.0 times the measured one, and 0.7 to 1.6 for eight in ten. Such cells' Young's moduli average about a fifth under the measured ones, so the speeds are probably a tenth low.", "longitudinal_and_transverse_speeds_km_per_s": [4.96, 2.56], "at_300_k_w_per_m_k": 0.94, "at_high_temperature_w_per_m_k": 1.1}, "thermodynamics": {"method": "Our harmonic sums over the same r²SCAN+rVV10 modes of our DFT code, at constant volume.", "known_error": "They weren't checked against measurements. They leave out anharmonicity, expansion, the glass transition and the configurational entropy.", "heat_capacity_j_per_g_k": {"100 K": 0.124, "150 K": 0.188, "200 K": 0.239, "250 K": 0.277, "300 K": 0.305, "400 K": 0.34, "500 K": 0.36, "600 K": 0.372}, "vibrational_entropy_at_300_k_j_per_k_and_mole_of_atoms": 19.8, "zero_point_energy_mev_per_atom": 67.9}, "vibrations": {"method": "Our sums over the same harmonic r²SCAN+rVV10 modes and Allen–Feldman diffusivities of our DFT code, with the cells pooled. A participation ratio is 1 where all atoms share a mode's energy equally.", "known_error": "They weren't checked against measurements. In four cells of various glasses, VASP's wavenumbers agreed within about 5 cm⁻¹ (root mean square). So small a cell describes the lowest band poorly, and overstates a localised mode's participation ratio.", "columns": ["per cent of the modes", "their mean diffusivity in mm²/s", "per cent of the conductivity at 300 K", "their mean participation ratio at Γ", "per cent of the infrared intensity at Γ, by the Born charges of every cell"], "by_wavenumber_per_cm": {"0 to 50": [1.6, 0.845, 5.4, 0.16, 0.1], "50 to 100": [7.4, 0.478, 13.9, 0.22, 0.7], "100 to 150": [9.9, 0.372, 14.2, 0.25, 1.4], "150 to 200": [8.5, 0.333, 10.6, 0.32, 2.8], "200 to 250": [7.9, 0.275, 7.8, 0.37, 5.9], "250 to 300": [7.3, 0.272, 6.8, 0.35, 11.1], "300 to 350": [7.5, 0.305, 7.5, 0.36, 16.4], "350 to 400": [7.4, 0.319, 7.2, 0.36, 16.1], "400 to 450": [7.3, 0.311, 6.4, 0.35, 11.8], "450 to 500": [7.2, 0.295, 5.5, 0.33, 11.3], "500 to 550": [6.8, 0.287, 4.7, 0.31, 7.4], "550 to 600": [5.9, 0.279, 3.6, 0.3, 5.7], "600 to 650": [4.2, 0.28, 2.3, 0.27, 3.3], "650 to 700": [3.3, 0.3, 1.7, 0.27, 2.0], "700 to 750": [3.5, 0.25, 1.4, 0.23, 1.7], "750 to 800": [2.7, 0.151, 0.6, 0.14, 1.3], "800 to 850": [1.2, 0.08, 0.1, 0.06, 0.9], "850 to 900": [0.2, 0.041, 0.0, 0.03, 0.1]}}, "dielectric_response": {"method": "Perturbation theory in r²SCAN+rVV10 by our DFT code, on a shifted 2×2×2 mesh, with the ions' part from the harmonic modes at Γ. One soft mode can dominate that part in a cell, so these are medians over every cell.", "known_error": "These weren't themselves checked against measurements. In 356 oxide cells both constants were a median 2% above those of a method in VASP, whose static constant erred by about 25% against measured oxides. That one was 1.6 to 1.8 times too high for five of nine films with much La or Zr, and only 0.4 to 0.6 of the four highest measured constants, those of Nb₂O₅, SrTa₂O₆, LaLuO₃ and a bismuth borate.", "electronic_dielectric_constant": 4.36, "static_dielectric_constant": 20.1, "mean_born_charges_e": {"Hf": 4.96, "O": -2.49, "Sc": 3.82}}, "notes_on_the_results": {"remarks": ["1 of the 6 melts showed Bragg peaks at first, and ended amorphous only when cooled again, faster."]}, "run_times": ["r²SCAN+rVV10 relaxation, perturbation theory with a field and Allen–Feldman sums in our DFT code, 6 runs (101 to 104 atoms): 817 to 1,024 s each on 16 vCPUs (AMD EPYC)."]}